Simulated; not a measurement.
{"formula": "Cu2ZnSiTe3S", "space_group": "Cm", "property": "point defect", "of": {"defect": "Te vacancy", "site": ["Te", "4b", 0.12, 0.2422, 0.7334]}, "method": {"name": "r²SCAN supercell at one k-point, searched from several starting structures in PBEsol, corrected for its size, and set against HSE06's band edges", "program": "VASP 6.6.1, with our DFT code for the band edges and the permittivity, and pydefect 0.10.1 for the correction", "known_error": "Seven anion vacancies' levels were 0.6 eV from measured ones on average; formation energies were 0.5 eV off for Schottky and Frenkel pairs, nearly all in halides, and a like calculation of neutral oxygen vacancies was 0.8 eV off."}, "notes": ["Charges from +2 to 0 were calculated, in a supercell of 48 atoms whose images lie 10.8 Å apart. There, at one mean-value k-point, away from Γ, VASP relaxed nine defect structures with PBEsol, and then, with r²SCAN, the best at each charge that the defect held. A relaxation stops, often at its first step in the second functional, once it is predicted to gain under 4 meV more in the first or 8 meV in the second, and that gain is counted. One that runs out of steps may have up to 50 meV left. The size correction (after Kumagai and Oba) uses a static permittivity of 11.8 to 12.3 by axis. Of two sites it is on the one that is lowest at a charge of +2, by 0.08 eV in PBEsol. Its other charges were started only there, and on another site its levels may differ.", "Only the nearest neighbours are listed, so longer bonds may be left out.", "The remaining notes are on the crystal's structure and ground state.", "r²SCAN puts Cu's and Ag's filled d levels too high, so such a compound's gap is typically 0.6 to 1.1 eV too narrow, and can close."], "caution": "Some of these results are doubtful; see the notes after them.", "values": {"host_band_gap_eV": 1.11, "stable_charges": [0], "further_charges_may_be_stable": true, "transition_levels": [], "formation_energy_with_fermi_level_at_valence_band_top_eV": {"0": 2.15}, "formation_energy_with_fermi_level_in_mid_gap_eV": 2.15, "growth_for_these_energies": {"favours_the_defect": "most", "chemical_potentials_from_elements_at_0_K_eV": {"Te": -0.18}, "in_equilibrium_with": ["the phases into which the crystal would decompose, in its place", "solid Cu₄Si from our own calculations", "solid SiS₂ from the Materials Project", "solid ZnTe from the Materials Project", "solid Cu₃SiTe₄ from Alexandria", "solid Cu₂ZnSiS₄ from the Materials Project"]}}, "structure": {"cell": {"a": 8.15, "b": 8.236, "c": 7.008, "beta": 124.71}, "sites": [["Cu", "4b", 0, 0.2234, 0], ["Zn", "2a", 0.4683, 0, 0.4627], ["Si", "2a", 0.0046, 0, 0.4626], ["Te", "2a", 0.6222, 0, 0.2084], ["Te", "4b", 0.12, 0.2422, 0.7334], ["S", "2a", 0.1074, 0, 0.2331]], "relaxed_in": "r²SCAN", "starting_structure": "a calculated one from the Open Quantum Materials Database"}, "ground_state": {"method": "r²SCAN", "program": "our DFT code", "energy_above_hull_meV_per_atom": 48, "magnetic_order": "none"}, "notes_on_the_results": {"notes": ["Aligned by the mean electrostatic potential, HSE06's valence-band top lies 0.45 eV below r²SCAN's, and its conduction-band bottom 0.09 eV above r²SCAN's, whose gap is 0.56 eV with the supercell's settings. These values leave out spin–orbit coupling, which narrows the ground state's gap by 0.06 eV. Unless it is said below, a deep level stays put while those edges move, so its depth changes by that edge's shift.", "At a charge of +2, one Si atom nearby moves 1.1 Å away from the site, and then has 1 S at 2.14 Å, 1 Cu at 2.46 Å and 2 Te at 2.50 to 2.52 Å. At a charge of 0, its nearest Si (at first 2.54 Å away) moves about 0.45 Å inwards, its 2 nearest Cu (at first 2.56 Å away) move about 0.45 Å outwards, and its nearest Zn (at first 2.64 Å away) moves about 0.4 Å outwards.", "These energies put the crystal 48 meV per atom above its competing phases of other formulas, so it is taken as level with them, which narrows the chemical potentials' range or fixes them.", "At a charge of +2 the defect can capture an electron from the conduction-band bottom, which frees 0.77 eV. Its luminescence isn't settled, since its level (+2/+1) turns on whether one of its orbitals moves with a band edge, which is in doubt, so these numbers are only for information. The atoms then move, by 3.1 amu^½ Å in mass-weighted distance, and give 0.18 eV to phonons, so the emission peaks at 0.59 eV. Of that relaxation, 0.02 eV is the correction for the cell's size, mostly for the ions' polarisation beyond it. The motion and its forces are only those within the cell. By the forces that set off that motion, the phonons' mean energy is 25 meV, and so the Huang–Rhys factor is 7.1. That makes the band 0.16 eV wide at half its height in the cold, and 0.23 eV at 300 K. The two states' parabolas cross 0.50 eV up, which is the classical barrier to capture without light. Any error in HSE06's gap passes into these energies. This capture is at the level (+2/+1), 0.33 eV above the valence-band top and 0.77 eV below the conduction-band bottom. That isn't among the levels above, since the state at a charge of +1 misses being stable by 0.28 eV where it comes nearest. In that state, with one unpaired electron and 57% of the atoms' spin on one Si, one Cu, one Te and one S, one Si atom nearby moves 1.3 Å away from the site, and then has 1 S at 2.21 Å, 1 Cu at 2.44 Å and 2 Te at 2.56 Å.", "No run was made at a negative charge, since the search stops where PBEsol shows no level of the defect's own for more electrons, so such a state isn't ruled out.", "The energy at a charge of +2 turns on whether one of its orbitals shifts with a band edge from r²SCAN to HSE06, so neither that nor its levels are settled. A separate search, for the crystal's doping limits, found this defect lower, with a formation energy at the valence-band top of 3.62 eV at a charge of −2, though perhaps on another site. So a stable charge or a level may be missing or wrong here. Whether a charge more positive than 0 is stable isn't known, since that turns on an energy that this method can't give.", "These numbers aren't settled, and are only for information. With the Fermi level at the valence-band top, the formation energy came out at 2.06 eV at a charge of +2 and 2.39 eV at +1. Counted from the valence-band top, the runs put the level (+2/0) at 0.05 eV."]}, "run_times": {"this_property": ["Our DFT code, r²SCAN single point (8 atoms, 60 k-points): 8 s on 4 vCPUs (Intel Xeon 6975P-C).", "Our DFT code, HSE06 single point with band energies (8 atoms, 75 k-points, bands at 3 k-points): 1.8 min on 16 vCPUs (AMD EPYC).", "Our DFT code, r²SCAN single point with band energies (8 atoms, 100 k-points, bands at 4 k-points): 17 s on 4 vCPUs (Intel Xeon Platinum 8488C).", "Our DFT code, r²SCAN DFPT Γ-point phonons, permittivity and Born charges with their ground state (8 atoms, 200 k-points, further k-points of its own for the field's response): 2.2 min on 16 vCPUs (AMD EPYC).", "pydefect, finite-size charge corrections, 9 runs: 2 to 3 s each on 4 vCPUs, summing to 19 s.", "Its runs, timed or not, include those on the perfect crystal, and any on an element, but not those behind its hull of competing phases."]}}